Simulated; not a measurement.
{"formula": "ZrRhP", "space_group": "Pnma", "property": "Seebeck coefficient against doping and temperature", "of": {"carriers": "holes"}, "method": {"name": "Boltzmann equation at a constant relaxation time, on r²SCAN's bands with spin–orbit coupling", "program": "The DFT code and BoltzTraP2 26.3.1", "known_error": "In our tests on six undoped semimetals at 300 K, it had the wrong sign in four, and missed the measured coefficients by 9 to 177 μV/K. In later tests with the DFT code on ScAs and WSi₂, whose bands overlap by over 1 eV, it had the right signs, and missed their small coefficients by up to 7 μV/K. Our only test on a doped crystal whose bands overlap by over 0.1 eV in r²SCAN was Cu₃SbSe₄, which is really a semiconductor, and there it missed measured coefficients by up to 340 μV/K."}, "notes": ["BoltzTraP2 interpolated the bands from 692 k-points that symmetry leaves distinct, and misses further points near the edges by about 3 meV.", "Each mass is that of one parabolic band with as many holes and the same conductivity or Seebeck coefficient. Those are of the holes alone, and count the undoped crystal's own among them.", "The values without an axis are for grains of all orientations side by side.", "While one sign of carrier conducts, the coefficient depends on how the relaxation time changes with energy, and not on its length. The second set of values has scattering in proportion to the density of states, which in doped crystals missed measurements by more, nearly always falling short, and sometimes had the wrong sign. Among undoped semimetals it had the measured sign in CoSi, NbP, NbAs, TaAs and ScAs, but on r²SCAN's bands not in Fe₂VAl.", "Doping only moves the Fermi level in the static crystal's bands, which is crude at 10²¹ per cm³. Phonon drag and polarons are left out, and whether the crystal can be so doped or so heated isn't calculated."], "caution": "Some of these results are doubtful; see the notes after them.", "values": {"net_doping_per_cm3": [1e+18, 1e+19, 1e+20, 1e+21], "seebeck_coefficient_microvolt_per_K": {"300 K": [23, 26, 48, 57], "600 K": [0, 2, 18, 72], "900 K": [-11, -10, -2, 56]}, "seebeck_coefficient_with_scattering_by_density_of_states_microvolt_per_K": {"300 K": [-57, -58, -58, -28], "600 K": [-52, -53, -58, -65], "900 K": [-46, -47, -50, -68]}, "seebeck_coefficient_by_axis_microvolt_per_K": {"a": {"300 K": [25, 28, 47, 58], "600 K": [9, 11, 25, 76], "900 K": [4, 5, 13, 63]}, "b": {"300 K": [37, 40, 64, 62], "600 K": [7, 9, 29, 88], "900 K": [-9, -8, 3, 74]}, "c": {"300 K": [9, 12, 34, 49], "600 K": [-14, -13, -1, 48], "900 K": [-27, -27, -21, 26]}}, "conductivity_over_relaxation_time_1e18_per_ohm_m_s": {"300 K": [18, 18, 20, 43], "600 K": [26, 26, 26, 38], "900 K": [34, 34, 34, 38]}, "conductivity_over_relaxation_time_by_axis_1e18_per_ohm_m_s": {"a": {"300 K": [18, 18, 20, 42], "600 K": [25, 25, 25, 38], "900 K": [32, 32, 32, 38]}, "b": {"300 K": [17, 17, 19, 47], "600 K": [25, 25, 26, 41], "900 K": [36, 36, 35, 43]}, "c": {"300 K": [19, 19, 20, 40], "600 K": [27, 27, 27, 34], "900 K": [34, 34, 33, 34]}}, "undoped_seebeck_coefficient_microvolt_per_K": {"300 K": 23, "600 K": 0, "900 K": -11}, "undoped_seebeck_coefficient_with_scattering_by_density_of_states_microvolt_per_K": {"300 K": -57, "600 K": -52, "900 K": -46}, "undoped_seebeck_coefficient_by_axis_microvolt_per_K": {"a": {"300 K": 25, "600 K": 9, "900 K": 4}, "b": {"300 K": 37, "600 K": 7, "900 K": -9}, "c": {"300 K": 8, "600 K": -14, "900 K": -27}}, "undoped_conductivity_over_relaxation_time_1e18_per_ohm_m_s": {"300 K": 18, "600 K": 26, "900 K": 34}, "undoped_conductivity_over_relaxation_time_by_axis_1e18_per_ohm_m_s": {"a": {"300 K": 18, "600 K": 25, "900 K": 32}, "b": {"300 K": 17, "600 K": 25, "900 K": 36}, "c": {"300 K": 19, "600 K": 27, "900 K": 34}}, "undoped_carriers_of_each_sign_per_cm3": {"300 K": 9.9e+19, "600 K": 2.1e+20, "900 K": 3.7e+20}, "fermi_level_below_the_valence_band_top_eV": {"300 K": [0.04, 0.04, 0.06, 0.15], "600 K": [0.01, 0.01, 0.03, 0.12], "900 K": [-0.02, -0.02, -0.01, 0.08]}, "conductivity_mass_in_electron_masses": {"300 K": [0.42, 0.42, 0.45, 0.7], "600 K": [0.7, 0.7, 0.72, 0.93], "900 K": [1.0, 1.0, 1.0, 1.2]}, "seebeck_mass_in_electron_masses": {"300 K": [2.0, 2.0, 2.1, 2.4], "600 K": [2.3, 2.3, 2.3, 2.3], "900 K": [2.3, 2.3, 2.3, 2.3]}, "highest_power_factor_over_relaxation_time_1e10_W_per_m_K2_s": {"300 K": 14, "600 K": 19, "900 K": 12}, "doping_at_that_power_factor_per_cm3": {"300 K": 7e+20, "600 K": 1e+21, "900 K": 1e+21}, "seebeck_coefficient_at_that_power_factor_microvolt_per_K": {"300 K": 63, "600 K": 72, "900 K": 56}, "overlap_of_these_bands_eV": 0.18}, "structure": {"cell": {"a": 6.517, "b": 3.799, "c": 7.407}, "sites": [["Zr", "4c", 0.0267, 0.25, 0.1807], ["Rh", "4c", 0.1436, 0.25, 0.5626], ["P", "4c", 0.2605, 0.25, 0.878]], "relaxed_in": "r²SCAN", "starting_structure": "a calculated one from the Materials Project"}, "ground_state": {"method": "r²SCAN", "program": "dft", "energy_above_hull_meV_per_atom": 0, "magnetic_order": "none"}, "notes_on_the_results": {"notes": ["The undoped crystal's own electrons and holes change the coefficient by 10 μV/K or more up to 10²¹ per cm³ at 300 K, up to 10²¹ at 600 K and up to 10²¹ at 900 K, and the second set's often at heavier doping and lower temperature too. Those values, of which some even have their sign reversed, hang on the overlap, and on giving electrons and holes the same relaxation time. r²SCAN can close a real gap. HSE06 gives these bands no gap.", "The bands have an overlap of 0.18 eV, against an overlap of 0.17 eV without spin–orbit coupling. A narrow gap or an overlap can change much with the method, and these results with it.", "Within 0.3 eV of their top, the valence bands have maxima at a point near k = (0.35, 0, 0.02) (2 valleys), at a point near k = (0, 0, 0.31) (2 valleys, 0.02 eV lower), at a point near k = (0.33, 0.16, 0.29) (8 valleys, 0.03 eV lower), at Γ (one valley, 0.19 eV lower) and further off at other points. Here k is in the reciprocal axes of the conventional cell. Valleys with a barrier of under 15 meV between them count as one.", "If the real crystal has a gap, even HSE06 may leave it too narrow or closed, since the structure was relaxed without one, which can move the bonds that set it.", "The undoped values hang on the overlap, and the coefficient above all on the assumption that electrons and holes have the same relaxation time. At 300 K the two sets disagree even in its sign, so the bands alone don't settle it.", "The highest power factor is sought among the dopings of 10¹⁷ to 10²¹ per cm³ that give the coefficient the carriers' own sign, and leave the Fermi level within 0.5 eV of the overlap. At 600 and 900 K it is still rising at one of those limits. At 300, 600 and 900 K its coefficient is under 100 μV/K in size, so the carriers' own conduction of heat would leave a poor thermoelectric.", "The remaining notes are on the crystal's structure and ground state.", "The ground state's bands, in r²SCAN, touch or overlap only slightly, and that functional can close a real gap."]}, "run_times": {"this_property": ["r²SCAN+SOC single point with band energies, 4 runs (12 atoms, 320 k-points): from 38 s (bands at 52 k-points) to 76 s (bands at 159 k-points) on 16 vCPUs (AMD EPYC), summing to 4.0 min.", "BoltzTraP2, band interpolation and Boltzmann transport (12 atoms, 10 bands, 692 irreducible k-points): 20 s on 4 vCPUs (Intel Xeon).", "BoltzTraP2, band interpolation and search for valleys (12 atoms, 10 bands, 692 irreducible k-points): 16 s on 4 vCPUs (Intel Xeon).", "Together these used 67 vCPU-minutes."]}}